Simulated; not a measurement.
{"formula": "AgSe6Cl2", "space_group": "P-1", "property": "altermagnetism and spin splitting", "method": {"name": "r²SCAN+rVV10", "program": "dft", "known_error": "Its classing of a given order agreed with a second analysis for all 137 antiferromagnets in our tests, so it is as sure as the calculated order and structure."}, "notes": ["These values belong to the calculated collinear order, which may well not be the real one, and another order would have others.", "The remaining notes are on the crystal's structure and ground state.", "r²SCAN+rVV10 can give a metal moments that are too large, or that the real one lacks, and can choose the wrong order."], "caution": "The crystal's structure or ground state is in some doubt; see the notes after the results.", "structure": {"cell": {"a": 4.113, "b": 7.662, "c": 7.81, "alpha": 69.68, "beta": 92.03, "gamma": 82.01}, "sites": [["Ag", "1a", 0, 0, 0], ["Se", "2i", 0.0967, 0.5216, 0.7742], ["Se", "2i", 0.1557, 0.216, 0.48], ["Se", "2i", 0.1606, 0.7047, 0.3014], ["Cl", "2i", 0.4474, 0.8479, 0.8648]], "relaxed_in": "r²SCAN+rVV10", "starting_structure": "a calculated one, made by putting other elements into a structure from the Materials Project or the Crystallography Open Database and relaxing it with the learned potential PET-OMat"}, "values": {"is_altermagnet": false, "largest_spin_moment_within_a_sphere_μB": 0.22}, "ground_state": {"method": "r²SCAN+rVV10", "program": "dft", "energy_above_hull_meV_per_atom": 29, "magnetic_order": "antiferromagnetic"}, "notes_on_the_results": {"notes": ["In the calculated order, spins are parallel out to 4.11 Å, and opposed in all of the Ag–Ag pairs at 7.66 Å and in none at 7.81 Å. The real crystal's pattern can be another.", "It isn't an altermagnet, since a translation takes one spin's atoms to the other's, which makes the two spins' bands the same at every k-point. None of the orders that were searched is one.", "The remaining notes are on the crystal's structure and ground state.", "The ground state's bands, in r²SCAN+rVV10, touch or overlap only slightly, and that functional can close a real gap."]}}